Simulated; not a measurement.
{"formula": "BaAg2Br4", "space_group": "I-42d", "property": "spin–orbit splittings at the band edges", "method": {"name": "r²SCAN with spin–orbit coupling", "program": "dft", "known_error": "In our tests on 11 semiconductors with no atom heavier than tellurium, r²SCAN's split-off energies were typically 5% under the measured ones (in Carrier and Wei, arXiv:cond-mat/0403409), while its gaps are usually too narrow, and its spin splittings have had only one test against measurement (Sakano et al., arXiv:1205.3005)."}, "notes": ["The bands, and so the gap, were made self-consistent with spin–orbit coupling, with no atom moved.", "Coordinates of k are in the reciprocal axes of the conventional cell.", "The remaining notes are on the crystal's structure and ground state.", "r²SCAN+rVV10 puts Cu's and Ag's filled d levels too high, so such a compound's gap is typically 1 to 2 eV too narrow, and can close."], "structure": {"cell": {"a": 9.985, "c": 8.582}, "sites": [["Ag", "8d", 0.4099, 0.25, 0.125], ["Ba", "4a", 0, 0, 0], ["Br", "16e", -0.0018, 0.6876, 0.9185]], "relaxed_in": "r²SCAN+rVV10", "starting_structure": "a calculated one from the Alexandria database"}, "values": {"r²SCAN_gap_without_the_coupling_eV": 2.67, "r²SCAN_gap_with_the_coupling_eV": 2.65, "valence_top_at": "near k = (0.02, 0, 0.23)", "conduction_bottom_at": "Γ", "valence_spin_splitting_meV": 0, "conduction_spin_splitting_meV": 0, "conduction_spin_splitting_coefficient_α_eV_Å": "under 0.05"}, "ground_state": {"method": "r²SCAN+rVV10", "program": "dft", "energy_above_hull_meV_per_atom": 59, "magnetic_order": "none"}, "notes_on_the_results": {"notes": ["Without the coupling, neither edge is a threefold level that lies clear of the other bands, so no split-off energy is given.", "Spins at the valence edge: the band's two branches lie within 1 meV of each other. The edge lies 0.168 Å⁻¹ from Γ, where time reversal makes them meet, and 49 meV higher than the band there. That is more than the splitting, so the edge has been moved by something else, and no linear coefficient describes it.", "Spins at the conduction edge: the band's two branches lie within 1 meV of each other. Near Γ they have no splitting that is linear in k, or one with a coefficient under 0.05 eV Å. The fit gives about 0.008, which is too small to be resolved here."]}, "run_times": {"this_property": ["r²SCAN single point, 2 runs (14 atoms): 14 s (3×3×3 k-mesh) and 19 s (5×5×5 k-mesh) on 4 vCPUs (Intel Xeon).", "r²SCAN single point with band energies (14 atoms, 3×3×3 k-mesh, bands at 38 k-points): 6 s on 16 vCPUs (AMD EPYC).", "r²SCAN single point with band energies, 2 runs (14 atoms, 3×3×3 k-mesh): 29 s (bands at 17 k-points) and 37 s (bands at 15 k-points) on 4 vCPUs (Intel Xeon).", "r²SCAN+SOC single point with band energies (14 atoms, 3×3×3 k-mesh, with a search for the band edges over many further k-points): 84 s on 16 vCPUs (Intel Xeon).", "Together these used 31 vCPU-minutes."]}}